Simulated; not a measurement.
{"formula": "LiMgAsO4", "space_group": "Pnma", "property": "Seebeck coefficient against doping and temperature", "of": {"carriers": "holes"}, "method": {"name": "Boltzmann equation at a constant relaxation time, on r²SCAN's bands with spin–orbit coupling", "program": "The DFT code and BoltzTraP2 26.3.1", "known_error": "In our only tests with gaps over 1 eV in r²SCAN, on three oxides and TiCoSb, whose gaps reach 2.2 eV, it fell short of all 14 measured coefficients, typically by a third. Our checks add no k-points between the lines that a note describes, so a value can occasionally be off by several times what they show, above all where many bands cross near an edge, as in a supercell."}, "notes": ["Each mass is that of one parabolic band with as many holes and the same conductivity or Seebeck coefficient.", "The values without an axis are for grains of all orientations side by side.", "While one sign of carrier conducts, the coefficient depends on how the relaxation time changes with energy, and not on its length. The second set of values has scattering in proportion to the density of states, which in doped crystals missed measurements by more, nearly always falling short, and sometimes had the wrong sign.", "Doping only moves the Fermi level in the static crystal's bands, which is crude at 10²¹ per cm³. Phonon drag and polarons are left out, and whether the crystal can be so doped or so heated isn't calculated.", "The remaining notes are on the crystal's structure and ground state.", "The gap in r²SCAN is typically 20 to 30% too narrow, by our tests."], "caution": "Some of these results are doubtful; see the notes after them.", "values": {"net_doping_per_cm3": [1e+18, 1e+19, 1e+20, 1e+21], "seebeck_coefficient_microvolt_per_K": {"300 K": [648, 450, 258, 106], "600 K": [751, 552, 356, 173], "900 K": [800, 602, 404, 211]}, "seebeck_coefficient_with_scattering_by_density_of_states_microvolt_per_K": {"300 K": [584, 386, 194, 42], "600 K": [680, 482, 286, 109], "900 K": [739, 540, 343, 156]}, "seebeck_coefficient_by_axis_microvolt_per_K": {"a": {"300 K": [636, 438, 245, 84], "600 K": [728, 530, 333, 150], "900 K": [785, 587, 389, null]}, "b": {"300 K": [657, 460, 268, 120], "600 K": [765, 567, 370, 186], "900 K": [807, 609, 411, 216]}, "c": {"300 K": [633, 435, 242, 77], "600 K": [717, 519, 322, 136], "900 K": [784, 586, 389, 203]}}, "conductivity_over_relaxation_time_1e18_per_ohm_m_s": {"300 K": [0.009, 0.089, 0.88, 7.4], "600 K": [0.0069, 0.069, 0.68, 6.1], "900 K": [0.0054, 0.054, 0.54, 4.9]}, "conductivity_over_relaxation_time_by_axis_1e18_per_ohm_m_s": {"a": {"300 K": [0.0077, 0.077, 0.75, 5.6], "600 K": [0.0052, 0.051, 0.5, 4.1], "900 K": [0.0037, 0.037, 0.36, null]}, "b": {"300 K": [0.015, 0.15, 1.5, 14], "600 K": [0.013, 0.13, 1.3, 12], "900 K": [0.011, 0.11, 1.1, 10]}, "c": {"300 K": [0.0037, 0.037, 0.36, 2.6], "600 K": [0.0023, 0.023, 0.23, 1.8], "900 K": [0.0016, 0.016, 0.16, 1.3]}}, "fermi_level_below_the_valence_band_top_eV": {"300 K": [-0.13, -0.07, -0.01, 0.09], "600 K": [-0.33, -0.21, -0.08, 0.05], "900 K": [-0.55, -0.37, -0.19, 0.0]}, "conductivity_mass_in_electron_masses": {"300 K": [3.1, 3.1, 3.2, 3.8], "600 K": [4.1, 4.1, 4.1, 4.6], "900 K": [5.2, 5.2, 5.3, 5.7]}, "seebeck_mass_in_electron_masses": {"300 K": [3.3, 3.3, 3.4, 3.9], "600 K": [3.7, 3.7, 3.7, 3.8], "900 K": [3.6, 3.6, 3.6, 3.5]}, "highest_power_factor_over_relaxation_time_1e10_W_per_m_K2_s": {"300 K": 8.4, "600 K": 18, "900 K": 22}, "doping_at_that_power_factor_per_cm3": {"300 K": 7e+20, "600 K": 1e+21, "900 K": 1e+21}, "seebeck_coefficient_at_that_power_factor_microvolt_per_K": {"300 K": 122, "600 K": 173, "900 K": 211}, "gap_of_these_bands_eV": 4.57}, "structure": {"cell": {"a": 10.404, "b": 5.958, "c": 4.866}, "sites": [["Li", "4a", 0, 0, 0], ["Mg", "4c", 0.2257, 0.25, 0.4921], ["As", "4c", 0.4063, 0.25, 0.9325], ["O", "4c", 0.0555, 0.25, 0.7046], ["O", "4c", 0.4026, 0.25, 0.2766], ["O", "8d", 0.1701, 0.531, 0.2773]], "relaxed_in": "r²SCAN", "starting_structure": "a calculated one from the Materials Project"}, "ground_state": {"method": "r²SCAN", "program": "dft", "energy_above_hull_meV_per_atom": 3, "magnetic_order": "none"}, "notes_on_the_results": {"notes": ["The bands have a gap of 4.57 eV, against a gap of 4.57 eV without spin–orbit coupling.", "Within 0.3 eV of their top, the valence bands have maxima at Γ (one valley).", "The sums count the calculated bands' states within 1.2 eV of the band edges, with BoltzTraP2's limit on the Fermi function's argument (fd._FD_XMAX) set to 60. For the second set, our script finds the mean squared velocity at each energy in bins of 0.005 meV, on up to eight randomly shifted k-meshes.", "BoltzTraP2 interpolated the bands from 387 k-points that symmetry leaves distinct, and misses further points near the edges by about 1 meV. The crystal's lattice planes lie up to 10.4 Å apart, so each k-point near a band edge was put on a line of 16 across the zone, at right angles to those planes. As a check, the sums were repeated with lines of half as many, and with a Fourier series that is smoother from one line to the next, each time with other random shifts. That changes the given tables of Seebeck coefficients and conductivities by 5% or less, with a coefficient's size taken as at least 86 μV/K and at most 500. Any that it changes by over 5%, or doesn't give, is null, as is an axis's coefficient wherever its conductivity is. So is any mass or power factor that rests on one, or itself changes by over 10%, or whose best doping isn't settled.", "The highest power factor is sought among the dopings of 10¹⁷ to 10²¹ per cm³ that give the coefficient the carriers' own sign, and leave the Fermi level within 0.5 eV of the gap. At 600 and 900 K it is still rising at one of those limits."]}, "run_times": {"this_property": ["r²SCAN+SOC single point with band energies, 3 runs (28 atoms, 36 k-points): from 9 s (bands at 9 k-points) to 43 s (bands at 62 k-points) on 16 vCPUs, summing to 88 s.", "r²SCAN+SOC single point with band energies, 2 runs (28 atoms, 36 k-points, bands at 157 k-points): 76 s to 2.5 min each on 16 vCPUs (Intel Xeon).", "BoltzTraP2, band interpolation and Boltzmann transport, 3 runs (28 atoms, 18 bands): from 21 s (212 irreducible k-points) to 35 s (387 irreducible k-points) on 4 vCPUs (AMD EPYC), summing to 79 s.", "BoltzTraP2, band interpolation and search for valleys (28 atoms, 18 bands, 79 irreducible k-points): 2 s on 4 vCPUs (Intel Xeon).", "Together these used 90 vCPU-minutes."]}}